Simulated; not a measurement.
{"formula": "GaVO4", "space_group": "Pnc2", "property": "band gap under pressure", "method": {"name": "r²SCAN, from cells of slightly less and more volume with the shape and atoms relaxed, at 0 K", "program": "dft", "known_error": "In our tests of r²SCAN on nine mostly stiff crystals without moments, the gap's dE/d ln V was on average 1.0 eV from the measured one and its dE/dP 7 meV per GPa, though a soft crystal's error per GPa can be many times that."}, "notes": ["The remaining notes are on the crystal's structure and ground state.", "In our tests on thirteen oxides of pentavalent V, the gap in r²SCAN was from 13% narrower than the measured one to 30% wider, and more often wider."], "caution": "Some of these results are doubtful; see the notes after them.", "values": {"gap_slope_with_pressure_meV_per_GPa": 1.8, "gap_slope_with_log_volume_eV": -0.35, "least_direct_gap_slope_with_log_volume_eV": -0.63, "hydrostatic_bulk_modulus_GPa": 198}, "structure": {"cell": {"a": 4.766, "b": 4.408, "c": 5.573}, "sites": [["Ga", "2a", 0, 0, 0], ["V", "2b", 0.5, 0, 0.3549], ["O", "4c", 0.1861, 0.2186, 0.2766], ["O", "4c", 0.3393, 0.7435, 0.5409]], "relaxed_in": "r²SCAN", "starting_structure": "a calculated one from the Alexandria database"}, "ground_state": {"method": "r²SCAN", "program": "dft", "energy_above_hull_meV_per_atom": 43, "band_gap_eV": 2.31, "magnetic_order": "none"}, "notes_on_the_results": {"notes": ["With 2% less and more volume (steps of 0.02 in ln V), and the shape and atoms relaxed, the pressure changes by +4.17 and −3.73 GPa, which is a bulk modulus of 198 GPa. Each 1% of volume changes a by 0.22%, b by 0.33% and c by 0.45%.", "The r²SCAN gap changes by +7 meV when squeezed and by −7 meV when stretched, so dE/d ln V is −0.35 eV and dE/dP is 1.8 meV per GPa.", "The least direct gap changes by +13 meV when squeezed and by −13 meV when stretched, so its dE/d ln V is −0.63 eV and its dE/dP is 3.2 meV per GPa.", "A slope of under 1 eV in the volume is within the method's error, so even its sign is unsure.", "The remaining notes are on the crystal's structure and ground state.", "The crystal lies 43 meV per atom above another structure of this formula, one built by analogy with a form of InVO₄, in space group Cmcm."]}, "run_times": {"this_property": ["r²SCAN relaxation in a fixed cell, 6 runs (12 atoms, 336 k-points): from 10 s (1 step) to 16 s (5 steps) on 16 vCPUs (AMD EPYC), summing to 81 s.", "r²SCAN single point with band energies, 3 runs (12 atoms, 72 k-points, bands at 58 k-points): 14 s each on 4 vCPUs (AMD EPYC), summing to 42 s.", "Together these used 24 vCPU-minutes."]}}